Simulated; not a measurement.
{"formula": "Fe2P3S", "space_group": "Pm", "property": "orbital make-up of the electronic states", "method": {"name": "r²SCAN, with Löwdin's projections of the states", "program": "our DFT code", "known_error": "In our tests on 61 crystals, our DFT code and VASP agreed within 0.05 eV on a centre and 1 point on a share nine times in ten, but another choice of orbitals often changes a share by 10 to 60% of itself, and typically moves a centre by 0.1 eV, or by 0.3 for an early metal's d and 0.7 for a metal's p."}, "notes": ["Our DFT code projects the states on free atoms' orbitals, made orthogonal by Löwdin's method, and our own script averages over energy, so counts and shares are approximate.", "A shell's centre is the mean energy of the middle 80% of its filled states, over all its element's atoms, and its marks are the means around their 10% and 90% points. Its count includes its share of the bonds, so a formally empty shell has one too.", "Energies are from the Fermi level, and states are counted down to −12 eV, or −17 for P 3p and S 3p. A shell may have gaps between its marks, so its centre is a mean and needn't be a level. Weight in a distant band can pull a mark far out, and the centre too.", "Densities of states are of both spins, and are converged to about 5%, except beside narrow peaks and in dips. Those at the Fermi level are averaged over about 0.1 eV, so beside a steep edge they take in its tail.", "The rest of the states lies in shells that aren't named, such as most elements' outer s, or in no orbital, as between the atoms. Most metals' empty p shells aren't projected on, so their neighbours' counts and shares take in part of that weight.", "The remaining notes are on the crystal's structure and ground state.", "r²SCAN can give a metal moments that are too large, or that the real one lacks, and can choose the wrong order."], "caution": "The crystal's structure or ground state is in some doubt; see the notes after the results.", "structure": {"cell": {"a": 4.801, "b": 2.915, "c": 5.587, "beta": 90.3}, "sites": [["Fe", "1a", 0, 0, 0], ["Fe", "1b", 0.495, 0.5, 0.4967], ["P", "1a", 0.1712, 0, 0.6271], ["P", "1a", 0.8221, 0, 0.3699], ["P", "1b", 0.6775, 0.5, 0.8622], ["S", "1b", 0.322, 0.5, 0.1233]], "relaxed_in": "r²SCAN", "starting_structure": "a calculated one from the Open Quantum Materials Database"}, "values": {"filled_shells": {"Fe 3d": {"electrons_per_atom": 7.0, "centre_eV": -2.07, "lower_mark_eV": -4.8, "upper_mark_eV": -0.7}, "P 3p": {"electrons_per_atom": 3.4, "centre_eV": -4.12, "lower_mark_eV": -8.9, "upper_mark_eV": -1.4}, "S 3p": {"electrons_per_atom": 4.3, "centre_eV": -5.09, "lower_mark_eV": -8.5, "upper_mark_eV": -2.1}}, "states_at_the_fermi_level_per_eV_per_atom": 0.18, "mean_states_per_eV_per_atom_in_ranges_from_the_fermi_level": {"−1.5 to 0 eV": 0.81, "−0.3 to 0 eV": 0.21, "0 to 0.3 eV": 0.18, "0 to 1.5 eV": 0.26}, "shares_at_the_fermi_level_percent": {"Fe 3d": 61, "P 3p": 22, "S 3p": 12, "the rest": 5}, "states_at_the_fermi_level_per_eV_per_atom_of_its_element": {"Fe 3d": 0.33, "P 3p": 0.079, "S 3p": 0.13}}, "ground_state": {"method": "r²SCAN", "program": "our DFT code", "energy_above_hull_meV_per_atom": 44, "magnetic_order": "ferrimagnetic", "kind_of_order_is_decided_in_this_method": false}, "notes_on_the_results": {"notes": ["Within 1.5 eV of the Fermi level the density of states, per eV and atom and averaged over about 0.1 eV, is highest (1.43) at −1.45 eV. It stays above half of that from −2.08 to −0.58 eV, which reaches beyond those 1.5 eV. Within 1.5 eV of the Fermi level it is lowest (0.12) at +0.85 eV.", "The remaining notes are on the crystal's structure and ground state.", "The magnetic order is undecided, since the lowest states are too close to rank with confidence."]}, "run_times": {"this_property": ["Our DFT code, r²SCAN single point with density of states (6 atoms, 672 k-points, 3,696-point k-mesh for the density of states, spin-polarised): 75 s on 16 vCPUs (AMD EPYC)."]}}